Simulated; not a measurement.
{"formula": "KSrSmBr6", "space_group": "P-31c", "property": "refractive index and optical absorption", "method": {"name": "r²SCAN+rVV10 by independent particles, moved to HSE06's gap, without excitons, local fields, phonons or spin–orbit coupling", "program": "our DFT code", "known_error": "We have no test with 4f electrons held in the core, and in our tests on 54 other crystals with direct gaps over 1.2 eV, it missed the refractive index measured below the gap by 3% on average."}, "notes": ["The 4f electrons of Sm are held in the core, so every transition from or to them is missing, and the real crystal can absorb light below these onsets.", "The onsets rest on HSE06's gap, which is too narrow in such halides, and leave out excitons, which lower a real edge and so take back part of that error. In our tests on five, that gap lay from 1.5 eV under the measured edge of absorption to 0.3 above it.", "The remaining notes are on the crystal's structure and ground state.", "Sm is calculated as trivalent, with its 4f electrons held in the core, so their moment and levels are left out. Its PAW file is pslibrary's, regenerated with an added f projector that was set by agreement with VASP.", "Sm's empty 4f level may really lie below the conduction band, and narrow the gap.", "The gap in r²SCAN+rVV10 is usually too narrow, unless a real 4f level lies inside it."], "structure": {"cell": {"a": 7.643, "c": 13.356}, "sites": [["K", "2b", 0, 0, 0], ["Sr", "2c", "1/3", "2/3", 0.25], ["Sm", "2d", "2/3", "1/3", 0.25], ["Br", "12i", 0.018, 0.3713, 0.6273]], "relaxed_in": "r²SCAN+rVV10", "starting_structure": "a calculated one from the Alexandria database"}, "values": {"refractive_index_at_long_wavelengths": 1.73, "electronic_permittivity": 2.99, "refractive_index_at_589_nm": 1.76, "refractive_index_at_589_nm_by_polarisation": {"across c": 1.77, "along c": 1.75}, "birefringence_at_long_wavelengths": 0.015, "birefringence_at_589_nm": 0.016, "abbe_number": 31, "onset_of_direct_absorption_at_1_per_μm_eV": 5.62, "onset_above_band_gap_eV": 0.13, "onset_of_direct_absorption_at_10_per_μm_eV": 5.69, "direct_absorption_at_589_nm_per_μm": 0, "efficiency_of_an_ideal_solar_cell_0.5_μm_thick_by_direct_absorption_percent": 0.0}, "ground_state": {"method": "r²SCAN+rVV10", "program": "our DFT code", "energy_above_hull_meV_per_atom": 52, "magnetic_order_without_4f_moments": "none"}, "notes_on_the_results": {"notes": ["Every transition is moved up by 0.75 eV, which makes the least direct gap 5.59 eV, as in HSE06. The band gap in HSE06 is 5.50 eV, and without phonons nothing is absorbed between the two.", "The transition across r²SCAN+rVV10's least direct gap, at M, is forbidden or nearly so: its Kane energy 2|p|²/m is under 0.01 eV. The first transition at that point whose mean Kane energy is 1 eV or more lies 0.48 eV higher. But absorption is strong just above that gap, so the transition across the least direct gap doesn't describe the edge.", "The polarisations' onsets lie close together: their spread, from where one reaches 1 per μm to where all do, is 0.02 eV.", "Up to 13 eV, the mean ε₂, smoothed by 0.1 eV, has peaks of 4.4 at 6.2 eV, 4.7 at 8.0 eV and 4.2 at 9.1 eV."]}, "run_times": {"this_property": ["Our DFT code, HSE06 single point with band energies (18 atoms, 12 k-points, bands at 2 k-points): 2.4 min on 16 vCPUs (Intel Xeon).", "Our DFT code, r²SCAN+rVV10 single point with independent-particle optics (18 atoms, 48 k-points, 206 bands, k·p interpolation between the k-points): 2.3 min on 4 vCPUs (Intel Xeon).", "Our DFT code, r²SCAN+rVV10 single point with independent-particle optics (18 atoms, 48 k-points, 1 k-point for the optics, 80 empty bands): 81 s on 4 vCPUs (Intel Xeon).", "Together these used 53 vCPU-minutes."]}}